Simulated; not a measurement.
{"formula": "Cs2CePmSe4", "space_group": "P2/m", "property": "relaxed structure and formation energy", "method": {"name": "r²SCAN+rVV10", "program": "our DFT code"}, "notes": ["A learned potential took the relaxation's first steps, and DFT finished it. No distortion of lower symmetry was looked for, except any that an order of spins or orbitals brings, so the crystal may be unstable against one.", "The hull is built from a list of measured and predicted phases of these elements, in the same method. Most of those were relaxed by a learned potential and then loosely by DFT, which in a few left the potential's cell as it was.", "The density takes Pm's mass number as 145.", "A label such as Cs1 counts that element's sites, in the structure's order.", "The formation energy is relative to bcc Cs, fcc Ce, double hcp Pm and trigonal Se.", "Our list of phases has no other structure of this formula, so none was compared.", "Pm is calculated as trivalent, with its 4f electrons held in the core, so their moment and levels are left out. Its PAW file is pslibrary's, regenerated with an added f projector that was set by agreement with VASP.", "Holding 4f in the core leaves false steps in formation energy from one lanthanide to the next. The energy above the hull mostly cancels these steps. r²SCAN leaves the 4f electron of trivalent Ce at the Fermi level, which can make an insulator a metal. A partly filled 4f shell has several states in r²SCAN, and a calculation can end in one that is up to 0.1 eV per atom above the lowest. A frozen 4f shell overstates the lanthanides' contraction. In our r²SCAN tests against measured cells, insulators' volumes were typically 2% too large with Pr or Nd and 1 to 2% too small with Dy to Tm, against 0.5% too large with Y, La or Lu.", "Promethium has no stable isotope, so this crystal is radioactive.", "Its gap is called direct or indirect in the zone of the magnetic cell, which is twice as large as the crystal's primitive cell and folds its bands.", "r²SCAN+rVV10 can choose the wrong magnetic order, or give one to a crystal that really has none.", "The moment on Ce is the spin alone, without the orbital moment, which opposes the spin and is usually larger."], "caution": "Some of these results are doubtful; see the notes after them.", "values": {"formation_energy_eV_per_atom": -2.029, "energy_above_hull_meV_per_atom": 0, "band_gap_eV": 0.81, "gap_is_direct": true, "least_direct_gap_eV": 0.81, "density_g_per_cm3": 5.24, "volume_Å3_per_atom": 34.31, "magnetic_order_without_the_4f_moments_of_Pm": "antiferromagnetic", "kind_of_order_is_decided_in_this_method": false, "net_moment_without_the_4f_moments_of_Pm_μB_per_formula_unit": 0.0, "dimensions_of_bonding": 3, "is_polar": false, "nearest_neighbours_Å": {"Pm–Se": 2.96, "Ce–Se": 2.99, "Cs–Se": 3.58}, "neighbours": {"Cs1": "6 Se at 3.61 Å", "Cs2": "6 Se (2 at 3.58 and 4 at 3.59 Å)", "Ce": "6 Se (4 at 2.99 and 2 at 3.00 Å) [CeSe₆ octahedron, angles 85 to 95°]", "Pm": "6 Se (2 at 2.96 and 4 at 2.97 Å) [PmSe₆ octahedron, angles 85 to 95°]", "Se1": "1 Pm at 2.96 Å, 2 Ce at 2.99 Å and 3 Cs (2 at 3.59 and 1 at 3.61 Å)", "Se2": "2 Pm at 2.97 Å, 1 Ce at 3.00 Å and 3 Cs (1 at 3.58 and 2 at 3.61 Å)"}, "lowest_mixture_of_other_formulas": [{"formula": "CsCeSe2", "space_group": "R-3m", "share_of_atoms": 0.5, "formation_energy_eV_per_atom": -2.023, "structure_is_by_analogy": true}, {"formula": "CsPmSe2", "space_group": "R-3m", "share_of_atoms": 0.5, "formation_energy_eV_per_atom": -2.035, "structure_is_from": "Alexandria"}], "energy_above_that_mixture_meV_per_atom": 0}, "structure": {"cell": {"a": 7.557, "b": 4.363, "c": 8.698, "beta": 106.82}, "sites": [["Cs", "1a", 0, 0, 0], ["Cs", "1e", 0.5, 0.5, 0], ["Ce", "1f", 0, 0.5, 0.5], ["Pm", "1g", 0.5, 0, 0.5], ["Se", "2m", 0.2337, 0, 0.6916], ["Se", "2n", 0.2726, 0.5, 0.309]], "relaxed_in": "r²SCAN+rVV10", "before_relaxation": {"source": "a calculated one from the Alexandria database", "space_group": "P2/m", "cell": {"a": 7.637, "b": 4.411, "c": 8.757, "beta": 106.88}, "sites": [["Cs", "1a", 0, 0, 0], ["Cs", "1e", 0.5, 0.5, 0], ["Ce", "1f", 0, 0.5, 0.5], ["Pm", "1g", 0.5, 0, 0.5], ["Se", "2m", 0.2315, 0, 0.6891], ["Se", "2n", 0.2723, 0.5, 0.3109]]}}, "notes_on_the_results": {"notes": ["Through its 6 Se, Ce shares edges with 2 Ce and 4 Pm. Through its 6 Se, Pm shares edges with 4 Ce and 2 Pm. That count leaves out Cs.", "The magnetic order is undecided, since the lowest states are too close to rank with confidence.", "The gap depends on the order: in r²SCAN+rVV10 and on the same k-points, another state, with a net moment of 1.0 μB per formula unit, has a gap that is 0.05 eV narrower.", "Beside the open 4f shell of trivalent Ce, the gap in r²SCAN+rVV10 usually opens at the 4f levels, and one of this size was typically a third of HSE06's in our tests."], "on_the_method": {"known_error": "On compounds with a large volume per atom in our tests, it missed measured formation enthalpies by 0.06 eV per atom and volumes by 1.7% on average. Its competing phases and elements may have used any of our builds. Put on one zero, their energies agreed within 0.13 meV per atom in nine of ten, but about one magnetic run in fifty ended in another state."}}, "run_times": {"relaxation_and_ground_state": ["The learned potential PET-OMat, first guess at the structure, which DFT may not use (8 atoms): 10 s on 4 vCPUs (AMD EPYC).", "Our DFT code, r²SCAN+rVV10 single point, 7 runs (8 atoms, spin-polarised): from 22 s (50 k-points, light settings) to 30 s (48 k-points, light settings) on 4 vCPUs (AMD EPYC), summing to 3.0 min.", "Our DFT code, r²SCAN+rVV10 single point, 11 runs (spin-polarised): from 15 s (16 atoms, 24 k-points, light settings) to 3.8 min (16 atoms, 75 k-points) on 16 vCPUs, summing to 8.5 min.", "Our DFT code, r²SCAN+rVV10 relaxation (8 atoms, 72 k-points, spin-polarised, 5 steps): 47 s on 16 vCPUs (AMD EPYC).", "Our DFT code, r²SCAN+rVV10 single point (8 atoms, 48 k-points, light settings): 7 s on 4 vCPUs (AMD EPYC).", "Our DFT code, r²SCAN+rVV10 single point with band energies, 2 runs (16 atoms, 75 k-points, spin-polarised): 53 s (bands at 19 k-points) and 74 s (bands at 75 k-points) on 16 vCPUs (Intel Xeon).", "Together these used 3.3 vCPU-hours."]}}